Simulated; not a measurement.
{"film": "amorphous In–Ga–Zn oxide (In:Ga:Zn = 2:1:1)", "defect": "one added H", "method": "Plane-wave PAW DFT in VASP 6.6.1, with the potentials In_d, Ga_d_GW, Zn, O and H, at 450 eV, in a periodic amorphous cell of about 72 metal atoms, made self-consistent at the one k-point (¼, ¼, ¼). Each run begins with a rough one in PBEsol, which in a charged cell gives a BRMIX warning, as it starts from neutral atoms. Every run is a single point at a structure that r²SCAN relaxed in our DFT code, in a cell that a learned potential had quenched. A defect's structure is a minimum from a search about one site. It needn't be the lowest there, nor its charge the stable one. The cell has one defect for about 100 O, and a uniform background cancels any charge. Its O are matched to the perfect film's by the least movement, which also names any vacant site, and a distance from the defect is from the nearest of that site and its H. r²SCAN and LAK are meta-GGAs, and HSE06 is a screened hybrid. A shift is a core electron's binding energy, as XPS sees it, less its element's mean in the perfect cell. An initial-state shift has no hole, and is that of the depth of r²SCAN's 1s level, for the metals too. A shift with the hole comes from the cost in total energy of taking an electron from one atom's O 1s, In 3d, Ga 2p or Zn 2p shell and out of the cell, while the valence electrons relax, without spin, and the atoms and the other core electrons are held. That cost less the 1s level's depth is set against its mean over eight O, or two atoms of that metal, drawn at random from the perfect cell, and the difference is added to the initial-state shift. A defect's cell is aligned with the perfect one on the levels of the half of the atoms that lie furthest from the defect. The atoms described are any hydroxyl's O, the nearest metal to any H on metal and, where electrons are trapped, the nearby metal or pair of metals whose spheres gain most s electrons in r²SCAN. Beside an H, those must also match the metals that hold the electrons in our DFT code. If that leaves no O or no metal, the most changed one is added, which is that within 4 Å whose 1s level the defect moves most, up or down. In, Ga and Zn count as bonded to O within 2.65, 2.35 and 2.5 Å, and to H within 2.45, 2.2 and 2.25, and H to O within 1.3.", "film's_making": "The film is modelled by 8 cubic, periodic and stoichiometric cells of 171 atoms, with no surface and no hydrogen of their own. A learned potential cooled each from a melt, at 10 K/ps from 1,900 to 700 K, at no pressure. r²SCAN relaxed the cells to zero pressure, though a cube keeps a shear stress of about 1 GPa, and aged them: it put a vacancy (neutral, and +2) or a proton at each O, or a hydride beside each metal atom, relaxed, undid that and relaxed again, and kept any form that was over 0.04 eV lower with no O–O or metal–metal bond. A wider search can still find lower ones. A sputtered or ALD film isn't made so, and its structure may differ.", "known_errors": "An initial-state shift can have the wrong sign beside a defect: in our first 450 or so defects, r²SCAN's hole added 0.4 to 1.0 eV at a hydroxyl, and took 0.3 to 1.0 eV from a metal with trapped electrons, 0.2 ± 0.1 from a hydride's metal and 0.1 ± 0.2 from an O beside a vacancy. Beside a charged defect that was alone, with no free carriers, the shifts would be roughly 0.2 eV higher for each positive charge and lower for each negative one, which can be 100% of them, and that isn't added. The few drawn atoms leave the zero of the shifts with a hole unsure by about 0.04 eV, or 8% of a shift of 0.5 eV. In five defects' cells, a cutoff of 600 eV or four k-points moved r²SCAN's shifts by at most 0.01 eV, or 2% of their mean size. Between gases, such shifts were within about 5% of those of PySCF with all electrons, though each metal had only two or three gases. No larger cell was tried, and no second code has repeated a film.", "lab_check": "Against hydroxyls' measured O 1s shifts in eight crystalline hydroxides and oxyhydroxides, r²SCAN's were 14% (0.16 eV) off on average, mostly too small, which passes our bar of 25%. LAK's and HSE06's were 12% off. In amorphous InGaZnO₄, ZnGa₂O₄ and ZnAl₂O₄, seven separations of O 1s from a metal's line, less the same in that metal's own oxide, were 92% (0.23 eV) off in r²SCAN, which misses that bar, though the sources themselves scatter by 0.1 to 0.3 eV. The shifts of metal–metal bonds in GaSe and InSe had the right sign and were 33% too small, but are too few for a test. No shift at a vacancy or a hydride was checked.", "series": "XPS shifts: added H atoms in amorphous In–Ga–Zn oxide (In:Ga:Zn = 2:1:1)", "cell": {"name": "cell 8, site 126", "atoms_with_no_defect": "In36 Ga18 Zn18 O99", "side_Å": 12.94, "film's_density_g/cm³": 6.1}, "charge": "+1", "hydrogen_is": "a hydroxyl", "atoms_within_4_Å_of_the_defect_or_described_below,_by_their_numbers_in_this_cell,_xyz_in_Å": "H 171: 0.00 0.00 0.00; O 79: 0.93 -0.05 -0.29; O 141: -2.26 -0.78 0.27; Zn 63: 0.87 -0.61 -2.30; In 35: 1.98 -0.49 1.55; Zn 69: 1.61 1.87 -1.16; O 157: 0.25 -1.40 2.42; O 86: 0.06 2.85 -0.21; O 100: -1.83 1.38 -1.73; Ga 36: -1.77 2.26 -0.17; Zn 64: -2.12 -0.49 -1.91; Zn 70: -1.48 -1.75 1.79; O 93: -1.91 1.82 1.56; O 83: 1.03 1.34 2.62; O 161: -0.74 -1.58 -2.84; O 158: 1.00 1.15 -3.01; In 17: 1.11 3.25 1.62; O 117: 2.35 -1.83 -2.41; O 88: 2.45 -2.71 1.23; In 3: -0.51 0.30 3.86; O 140: 2.80 2.76 0.34; In 9: -3.55 0.43 1.71; O 73: 3.47 0.75 -1.77; O 163: -2.30 -0.59 3.20", "about_this_form": ["The film doesn't go back once this defect is undone, so its changes include a lasting rearrangement."], "atoms": [{"line": "O 1s of atom 79", "is": "a hydroxyl's O", "neighbours_(and_how_many_O_each_metal_has)": "Zn at 2.08 Å (4 O), In at 2.17 Å (6 O), Zn at 2.21 Å (6 O); H at 0.972 Å", "from_the_defect_Å": 0.97, "in_the_perfect_film": "Ga at 1.95 Å (5 O), Zn at 2.01 Å (4 O), In at 2.14 Å (6 O), Zn at 2.17 Å (6 O)", "moved_from_there_Å": 0.24, "initial-state_shift_in_r²SCAN_eV": 1.12, "of_which_the_change_from_the_perfect_film_eV": 0.93, "shift_with_the_hole_eV": {"r²SCAN": 1.82, "LAK": 1.97, "HSE06": 1.83}}, {"line": "In 3d of atom 17", "is": "the most changed metal within 4 Å", "neighbours": "O at 2.10, 2.14, 2.15, 2.16 and 2.17 Å; nearest metal Zn at 3.14 Å", "from_the_defect_Å": 3.8, "in_the_perfect_film": "O at 2.10, 2.11, 2.15, 2.17 and 2.18 Å; nearest metal Zn at 3.15 Å", "moved_from_there_Å": 0.15, "initial-state_shift_in_r²SCAN_eV": 0.11, "of_which_the_change_from_the_perfect_film_eV": 0.17, "shift_with_the_hole_eV": {"r²SCAN": 0.09, "LAK": 0.11, "HSE06": 0.12}}], "other_atoms_within_4_Å": {"columns": "the atom (and its neighbours), its distance from the defect in Å, its initial-state shift in r²SCAN, and the change in that from the perfect film, in eV", "rows": ["O 141 (In2Zn2, was In2GaZn) 2.41 -0.23 -0.03", "Zn 63 (4 O) 2.53 -0.14 0.15", "In 35 (6 O) 2.56 0.14 0.05", "Zn 69 (6 O) 2.72 -0.28 0.11", "O 157 (In2Zn2) 2.81 0.04 0.10", "O 86 (In2GaZn) 2.86 0.31 0.39", "O 100 (InGaZn) 2.87 -0.35 0.34", "Ga 36 (4 O, was 5 O) 2.88 -0.14 0.10", "Zn 64 (4 O) 2.89 -0.11 0.03", "Zn 70 (4 O) 2.91 0.14 -0.02", "O 93 (InGaZn, was In2GaZn) 3.07 -0.17 -0.19", "O 83 (In3Zn) 3.12 0.15 0.16", "O 161 (InZn3) 3.33 0.28 0.04", "O 158 (In2Zn2) 3.37 -0.27 0.18", "O 117 (In2GaZn) 3.83 0.43 0.04", "O 88 (In2Zn2) 3.86 0.69 0.02", "In 3 (6 O) 3.91 0.68 0.11", "O 140 (In3Zn) 3.94 -0.23 0.10", "In 9 (6 O) 3.96 -0.32 -0.04", "O 73 (In2GaZn) 3.96 -0.23 -0.06", "O 163 (In2GaZn) 3.98 0.20 0.12"]}, "initial-state_shifts_in_r²SCAN_of_the_cell's_98_O_other_than_a_hydroxyl's": {"mean_change_from_the_perfect_film_of_the_13_within_4_Å_eV": 0.09, "greatest_eV": {"here": 1.19, "at_the_same_sites_in_the_perfect_film": 1.08}, "number_over_+0.8_eV": {"here": 3, "at_the_same_sites_in_the_perfect_film": 3}}, "rough_addition_to_the_shifts_beside_the_defect_if_it_were_alone,_with_no_background_or_free_carriers,_as_a_point_charge_in_the_film's_calculated_static_permittivity_eV": 0.19, "mean_seconds_for_one_hole_on_16_vCPUs,_with_the_last_two_starting_from_r²SCAN's_orbitals": {"the start in PBEsol": 254, "r²SCAN": 466, "LAK": 563, "HSE06": 2777}, "run_times": ["r²SCAN ground state, with core levels and field gradients, in VASP, 2 runs (171 to 172 atoms): 875 to 1,074 s each on 16 vCPUs (AMD EPYC, Intel Xeon).", "single points with a core hole in r²SCAN, then LAK, then HSE06, in VASP, 2 runs (172 atoms): 2,936 to 5,190 s each on 16 vCPUs (AMD EPYC, Intel Xeon).", "LAK ground state, with core levels and field gradients, in VASP (172 atoms): 663 s on 16 vCPUs (Intel Xeon).", "HSE06 ground state, with core levels and field gradients, in VASP (172 atoms): 2,272 s on 16 vCPUs (Intel Xeon)."]}